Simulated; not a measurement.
{"formula": "BaInAsO", "space_group": "Pmc2_1", "property": "electronic permittivity and Born charges", "method": {"name": "HSE06 perturbation theory, with the ions held, on the structure from r²SCAN+rVV10", "program": "dft", "known_error": "In our tests of HSE06 on 19 crystals without moments, the electronic permittivity was typically 2% from the measured one, and at worst 35% too low."}, "notes": ["The indices and the reflectance, at normal incidence, hold well below the gap and above the vibrations, and the polarisability is by Clausius and Mossotti's relation. A single permittivity is a mean over directions, and the single index and the reflectance follow from the mean electronic permittivity. The principal indices are listed lowest first, and the birefringence is their spread.", "Tensors have x along a and y in the plane of a and b, and a Born tensor is that of the atom at its site's listed position, with a row for each direction of the field.", "The structure's stability wasn't tested in HSE06.", "The remaining notes are on the crystal's structure and ground state.", "The gap of an oxide of Zn, Cd, In or tetravalent Sn in r²SCAN+rVV10 is often half the real one."], "caution": "Some of these results are doubtful; see the notes after them.", "values": {"electronic_permittivity": 5.93, "refractive_index": 2.44, "principal_refractive_indices": [2.271, 2.291, 2.719], "birefringence": 0.448, "reflectance_below_the_gap": 0.175, "electronic_polarisability_Å3_per_formula_unit": 16.5, "electronic_permittivity_tensor": [[7.39, 0, 0], [0, 5.16, 0], [0, 0, 5.25]], "born_charges_e": [{"site": "Ba", "mean": 2.48, "tensor": [[2.27, 0, 0], [0, 2.61, 0.18], [0, 0.39, 2.55]]}, {"site": "In", "mean": 2.59, "tensor": [[3.47, 0, 0], [0, 2.03, -0.1], [0, 0.4, 2.26]]}, {"site": "As", "mean": -2.3, "tensor": [[-2.9, 0, 0], [0, -1.99, 0], [0, -0.11, -2.01]]}, {"site": "O", "mean": -2.77, "tensor": [[-2.84, 0, 0], [0, -2.65, 1.0], [0, 0.63, -2.8]]}]}, "structure": {"cell": {"a": 4.425, "b": 7.638, "c": 6.574}, "sites": [["Ba", "2a", 0, 0.237, 0], ["In", "2b", 0.5, 0.3653, 0.4239], ["As", "2a", 0, 0.1992, 0.5032], ["O", "2b", 0.5, 0.3933, 0.0884]], "relaxed_in": "r²SCAN+rVV10", "starting_structure": "a calculated one from the Open Quantum Materials Database"}, "ground_state": {"method": "r²SCAN+rVV10", "program": "dft", "energy_above_hull_meV_per_atom": 83, "magnetic_order": "none"}, "notes_on_the_results": {"notes": ["Where the gap without exact exchange is narrow or closed, as it is here, HSE06's electronic permittivity can be far off.", "The remaining notes are on the crystal's structure and ground state.", "In a separate calculation of its elastic constants at 0 K, a strain lowered the structure's energy, so it came out mechanically unstable. These values are for it undistorted."]}, "run_times": {"this_property": ["HSE06 single point (8 atoms, 54 k-points): 50 s on 16 vCPUs (Intel Xeon).", "HSE06 DFPT permittivity and Born charges with their ground state (8 atoms, 54 k-points, 432-point k-mesh for the field's response in a reduced basis, 896-point k-mesh for the sum of the electric susceptibility, 18-point k-mesh for the exact exchange in that response): 22 min on 32 vCPUs (Intel Xeon).", "Together these used 12 vCPU-hours."]}}